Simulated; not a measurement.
{"material": "amorphous SiO₂/largely crystalline HfO₂ with an oxide layer of 75% Zr and 25% Pr", "family": "dipole layers between amorphous silica and largely crystalline hafnia", "design": {"dopant": "Pr", "codopant": "Zr", "share": 75}, "added_cations_1e14_per_cm2": {"Pr": 1.81, "Zr": 5.44}, "method": "Learned potentials made this structure. NEP89 quenched the two films, and PET-MAD relaxed them, and then, with every mass set to 25 u, melted the middle of the stack at 5000 K, held it at 3200 K for 4.5 ps, cooled it to 1400 K in 9 ps and then to 100 K, and relaxed it. r²SCAN in our DFT code at 500 eV (PAW, Γ point, dipole correction) then relaxed it for up to 12 steps, towards 0.12 eV/Å. Atoms tagged 0 stayed where the potentials put them, and those tagged 2 moved as one body. The undoped stacks' and crystalline oxides' values were calculated beforehand in our DFT code, with the same PAW files. A threshold shift is the vacuum step of a blank, which is the same stack with a layer of HfO₂, less this stack's. The learned potential is poor for open 4f shells, so it melted La in place of Pr, and only the DFT relaxation tells the two apart. There Pr is trivalent, with its 4f electrons held in the core, so their levels are left out of the gap.", "check_against_measurements": "This method missed its check: for six elements, differences between mean shifts were 0.32 V off, where 0.25 was allowed and predicting no change gives 0.44. That supports a large change's direction, and not its size. The other quantities are unchecked. No measured shift was compared for Pr. No measured shift was compared for Zr.", "limits": "There is no silicon channel, gate metal or fixed charge, and the layer was put at the interface by hand. The potentials have no explicit long-range electrostatics. PET-MAD's energies favour large dipoles more than r²SCAN's do, so it probably exaggerates differences between layers. The slab's free faces can set its gap. The melt's height is fixed by an assumed volume for each oxide, which the added thickness mostly repeats.", "note": "This is one small glass. Its step scatters from glass to glass by 0.6 to 1.2 V, depending on the layer, so only the mean of many is a prediction. A state's shares are as our DFT code divides it among the atoms, and another division would give other shares.", "caution": "Some of these results are doubtful; see the notes after them.", "zero_of_the_shifts": "The blank only adds HfO₂ to HfO₂, which should shift nothing, yet its vacuum step lies 0.26 ± 0.05 V from that of the stack with no layer, for an unknown cause. So the zero of these shifts is unsure by about that much, and those from the blank were mostly more negative than the measured ones.", "threshold_shift_of_all_cells_V": {"mean": -0.261, "standard_error": 0.068, "cells": 128, "mean_from_the_stack_with_no_layer": 0.004}, "r2SCAN": {"vacuum_step_hafnia_less_silica_eV": -1.652, "slab_gap_eV": 4.329, "highest_filled_state_shares": {"Si": 0.02, "O": 0.95, "Hf": 0.02, "Pr": 0.0, "Zr": 0.01}, "lowest_empty_state_shares": {"Si": 0.01, "O": 0.31, "Hf": 0.1, "Pr": 0.01, "Zr": 0.56}, "threshold_shift_V": 0.179, "largest_force_left_eV_per_angstrom": 0.111, "dopants": {"Pr": {"effective_coordination_number": 4.53, "oxygen_bond_angstrom": 2.396, "share_of_its_oxygens_on_Si": 0.55, "share_of_its_oxygens_on_Hf": 0.36}, "Zr": {"effective_coordination_number": 5.31, "oxygen_bond_angstrom": 2.084, "share_of_its_oxygens_on_Si": 0.27, "share_of_its_oxygens_on_Hf": 0.65}}, "Si_O_Si_bridges": 41, "oxygens_on_one_Si": 14, "O_O_bonds": 0}, "structure_from_the_learned_potentials": {"cell_angstrom": [10.5, 10.5, 29.0], "elements": "Si Si O O O O O Si O O Si O O O Si O O O Si O O Si Si O O O O Si O O O O Si O Si O Si O Si O O O O O Si O Si Si Si O O Si Si O O O O O O Si O O O O O Si O Si Si O Si O O O O Hf O Hf Hf Hf O O O O O O Hf Hf Hf O O O Hf Hf Hf O O O O O Hf O O O O Hf Hf O O Hf O Hf O O O Hf Hf O O O Hf Hf O O Hf O Hf Hf O Hf O Hf O O O O O O O O O O O O O O O Pr O Zr O Zr Zr O O O Zr O Pr O Zr O O O O O Zr", "tags": "00011101010000001100100100011011000111101101111110000000010110110001011022212212211211211212211211212222111122221212121212111122212211111111222211111111111111111111111", "positions_angstrom": [[7.484, 8.54, 6.299], [7.099, 0.85, 6.288], [1.597, 6.34, 5.957], [2.094, 9.62, 12.831], [4.039, 5.963, 10.6], [9.19, 3.798, 18.907], [4.735, 9.194, 8.966], [1.353, 9.505, 11.347], [6.748, 2.186, 5.421], [0.931, 0.529, 10.837], [2.865, 2.581, 6.424], [6.34, 3.605, 7.532], [8.898, 7.745, 6.346], [1.711, 3.65, 5.988], [1.023, 4.974, 6.599], [5.766, 0.5, 7.188], [2.53, 5.422, 12.686], [6.172, 8.197, 13.547], [5.43, 6.338, 6.063], [4.28, 2.982, 5.784], [5.079, 10.134, 12.169], [6.027, 9.98, 8.438], [9.657, 0.68, 8.118], [8.156, 3.826, 11.76], [5.428, 6.012, 7.678], [2.886, 7.628, 7.914], [1.308, 4.886, 8.201], [2.608, 5.346, 11.075], [1.473, 6.282, 10.417], [9.919, 5.189, 6.407], [6.726, 0.234, 9.687], [0.092, 3.839, 15.091], [6.574, 5.019, 8.315], [10.076, 2.051, 8.912], [5.82, 3.424, 5.991], [2.47, 3.824, 10.448], [6.476, 9.625, 12.864], [8.066, 4.356, 14.363], [9.041, 3.98, 15.568], [6.456, 7.503, 5.633], [3.688, 1.454, 10.57], [9.755, 5.03, 10.035], [7.07, 8.876, 7.847], [10.239, 5.306, 12.602], [5.284, 4.93, 10.732], [6.611, 5.309, 9.909], [9.648, 4.276, 11.485], [4.516, 1.183, 11.983], [8.12, 10.398, 10.44], [3.097, 2.569, 8.024], [2.08, 8.963, 5.828], [1.762, 10.338, 6.658], [2.645, 7.499, 6.309], [8.332, 1.097, 7.308], [2.472, 10.2, 8.102], [7.482, 9.965, 5.488], [10.321, 6.966, 8.357], [2.458, 8.894, 10.305], [4.007, 6.961, 5.62], [0.47, 5.786, 9.272], [7.66, 9.365, 11.664], [2.395, 1.121, 5.903], [9.215, 10.047, 9.245], [4.882, 3.604, 9.841], [0.201, 0.15, 6.988], [9.241, 6.435, 7.236], [7.943, 5.784, 7.928], [10.299, 1.661, 10.564], [3.154, 8.936, 8.836], [0.132, 2.976, 11.418], [3.478, 2.814, 9.635], [5.884, 4.93, 5.335], [5.66, 4.179, 21.648], [5.662, 7.68, 21.642], [8.187, 0.686, 21.843], [8.202, 5.856, 18.354], [8.184, 7.684, 21.84], [4.403, 0.679, 23.226], [5.426, 0.69, 19.363], [9.653, 4.182, 23.238], [2.933, 7.676, 21.833], [8.951, 5.193, 16.638], [2.691, 2.032, 15.77], [0.412, 0.692, 21.644], [7.089, 0.212, 13.947], [6.726, 2.39, 19.895], [4.404, 4.177, 23.231], [10.443, 8.344, 16.074], [0.479, 7.683, 19.467], [5.693, 2.431, 23.605], [6.882, 0.588, 17.916], [0.409, 4.18, 21.655], [9.653, 7.683, 23.226], [7.954, 2.427, 18.188], [0.446, 4.375, 19.564], [3.254, 2.425, 23.66], [1.662, 9.339, 20.057], [4.013, 7.703, 16.636], [0.445, 9.434, 23.589], [1.826, 0.546, 18.033], [1.821, 9.43, 22.121], [0.411, 7.678, 21.644], [2.937, 0.683, 21.835], [3.254, 9.427, 23.647], [1.69, 5.998, 19.98], [0.514, 0.491, 19.575], [5.362, 4.218, 19.368], [5.826, 2.084, 12.072], [8.503, 5.938, 23.659], [9.656, 0.684, 23.229], [5.664, 0.69, 21.646], [1.817, 2.43, 22.134], [9.689, 9.297, 19.756], [5.692, 9.431, 23.593], [4.398, 9.322, 18.968], [7.069, 5.932, 22.131], [3.165, 9.498, 17.247], [8.184, 4.183, 21.852], [9.526, 7.699, 17.765], [3.254, 5.932, 23.657], [5.589, 7.707, 19.526], [7.072, 9.434, 22.13], [1.383, 2.455, 19.858], [1.54, 9.519, 15.753], [8.238, 9.484, 18.431], [4.083, 4.091, 17.672], [4.402, 7.677, 23.221], [1.817, 5.927, 22.134], [8.506, 9.433, 23.657], [6.706, 3.534, 13.124], [0.443, 5.934, 23.605], [7.069, 2.434, 22.136], [4.386, 6.156, 19.07], [9.677, 6.078, 19.696], [6.79, 9.524, 20.008], [1.663, 7.748, 17.729], [6.78, 5.881, 20.003], [9.263, 1.07, 18.86], [9.234, 10.036, 16.705], [4.342, 0.954, 17.465], [8.505, 2.432, 23.665], [5.693, 5.931, 23.598], [0.445, 2.429, 23.608], [2.933, 4.179, 21.848], [3.939, 9.985, 15.274], [9.302, 9.007, 14.473], [2.735, 5.759, 15.467], [9.144, 7.45, 12.794], [3.594, 1.426, 13.349], [4.583, 1.495, 15.416], [8.597, 2.447, 16.154], [1.184, 5.22, 14.225], [8.847, 0.465, 14.972], [0.041, 8.599, 11.563], [4.185, 2.395, 19.563], [5.811, 2.824, 14.834], [2.994, 5.921, 17.475], [8.856, 1.135, 11.164], [3.976, 7.767, 14.321], [0.275, 6.916, 14.691], [1.912, 0.49, 14.327], [6.8, 4.226, 18.004], [7.055, 7.7, 18.155], [1.572, 4.285, 17.878], [5.562, 4.903, 12.319], [0.03, 1.037, 14.165], [2.762, 2.486, 18.014]]}, "structure_after_r2SCAN": {"cell_angstrom": [10.5, 10.5, 29.0], "elements": "Si Si O O O O O Si O O Si O O O Si O O O Si O O Si Si O O O O Si O O O O Si O Si O Si O Si O O O O O Si O Si Si Si O O Si Si O O O O O O Si O O O O O Si O Si Si O Si O O O O Hf O Hf Hf Hf O O O O O O Hf Hf Hf O O O Hf Hf Hf O O O O O Hf O O O O Hf Hf O O Hf O Hf O O O Hf Hf O O O Hf Hf O O Hf O Hf Hf O Hf O Hf O O O O O O O O O O O O O O O Pr O Zr O Zr Zr O O O Zr O Pr O Zr O O O O O Zr", "tags": "00011101010000001100100100011011000111101101111110000000010110110001011022212212211211211212211211212222111122221212121212111122212211111111222211111111111111111111111", "positions_angstrom": [[7.484, 8.54, 6.299], [7.099, 0.85, 6.288], [1.597, 6.34, 5.957], [2.098, 9.503, 12.75], [4.049, 6.015, 10.49], [9.088, 3.799, 18.585], [4.735, 9.194, 8.966], [1.328, 9.434, 11.293], [6.748, 2.186, 5.421], [0.956, 0.488, 10.821], [2.865, 2.581, 6.424], [6.34, 3.605, 7.532], [8.898, 7.745, 6.346], [1.711, 3.65, 5.988], [1.023, 4.974, 6.599], [5.766, 0.5, 7.188], [2.591, 5.565, 12.606], [6.087, 8.068, 13.338], [5.43, 6.338, 6.063], [4.28, 2.982, 5.784], [5.065, 10.062, 11.945], [6.027, 9.98, 8.438], [9.657, 0.68, 8.118], [8.158, 3.731, 11.622], [5.428, 6.012, 7.678], [2.886, 7.628, 7.914], [1.308, 4.886, 8.201], [2.632, 5.405, 11.001], [1.456, 6.297, 10.38], [9.919, 5.189, 6.407], [6.746, 0.248, 9.666], [0.088, 3.781, 14.762], [6.574, 5.019, 8.315], [10.076, 2.051, 8.912], [5.82, 3.424, 5.991], [2.507, 3.852, 10.458], [6.396, 9.516, 12.718], [8.029, 4.488, 14.135], [9.056, 3.993, 15.26], [6.456, 7.503, 5.633], [3.709, 1.444, 10.439], [9.75, 4.963, 9.936], [7.07, 8.876, 7.847], [10.225, 5.301, 12.442], [5.263, 4.959, 10.668], [6.618, 5.335, 9.903], [9.646, 4.22, 11.383], [4.567, 1.128, 11.804], [8.13, 10.365, 10.407], [3.097, 2.569, 8.024], [2.08, 8.963, 5.828], [1.762, 10.338, 6.658], [2.645, 7.499, 6.309], [8.332, 1.097, 7.308], [2.472, 10.2, 8.102], [7.482, 9.965, 5.488], [10.321, 6.966, 8.357], [2.458, 8.843, 10.281], [4.007, 6.961, 5.62], [0.46, 5.778, 9.25], [7.645, 9.291, 11.58], [2.395, 1.121, 5.903], [9.226, 10.027, 9.218], [4.886, 3.639, 9.772], [0.201, 0.15, 6.988], [9.241, 6.435, 7.236], [7.943, 5.784, 7.928], [10.317, 1.614, 10.553], [3.154, 8.936, 8.836], [0.157, 2.94, 11.384], [3.485, 2.839, 9.598], [5.884, 4.93, 5.335], [5.614, 4.208, 21.225], [5.616, 7.709, 21.218], [8.142, 0.715, 21.419], [8.136, 5.898, 17.979], [8.139, 7.713, 21.416], [4.357, 0.708, 22.802], [5.371, 0.723, 18.99], [9.607, 4.211, 22.814], [2.887, 7.706, 21.409], [9.039, 5.178, 16.361], [2.73, 2.012, 15.461], [0.367, 0.722, 21.221], [6.9, 0.111, 13.844], [6.665, 2.421, 19.491], [4.359, 4.207, 22.808], [10.413, 8.379, 15.793], [0.358, 7.724, 19.084], [5.647, 2.461, 23.182], [6.808, 0.615, 17.481], [0.363, 4.209, 21.231], [9.608, 7.712, 22.803], [7.879, 2.458, 17.789], [0.357, 4.376, 19.147], [3.208, 2.454, 23.237], [1.583, 9.37, 19.629], [3.97, 7.692, 16.563], [0.399, 9.463, 23.165], [1.746, 0.604, 17.657], [1.776, 9.459, 21.698], [0.365, 7.708, 21.22], [2.891, 0.712, 21.412], [3.209, 9.457, 23.223], [1.648, 6.025, 19.482], [0.424, 0.535, 19.168], [5.318, 4.236, 18.991], [5.875, 2.026, 11.918], [8.458, 5.967, 23.236], [9.611, 0.713, 22.806], [5.618, 0.719, 21.223], [1.772, 2.459, 21.711], [9.6, 9.341, 19.376], [5.647, 9.46, 23.17], [4.312, 9.386, 18.721], [7.024, 5.961, 21.707], [3.09, 9.505, 16.987], [8.139, 4.212, 21.428], [9.393, 7.729, 17.419], [3.209, 5.962, 23.234], [5.501, 7.744, 19.097], [7.026, 9.463, 21.706], [1.318, 2.482, 19.467], [1.491, 9.569, 15.486], [8.157, 9.52, 18.04], [4.001, 4.16, 17.367], [4.356, 7.706, 22.797], [1.771, 5.956, 21.71], [8.46, 9.462, 23.234], [6.698, 3.51, 12.977], [0.398, 5.964, 23.182], [7.023, 2.463, 21.713], [4.312, 6.141, 18.863], [9.612, 6.089, 19.323], [6.744, 9.549, 19.599], [1.504, 7.81, 17.352], [6.745, 5.921, 19.598], [9.154, 1.106, 18.51], [9.283, 10.115, 16.406], [4.275, 0.939, 17.158], [8.46, 2.461, 23.241], [5.647, 5.96, 23.174], [0.399, 2.458, 23.185], [2.888, 4.208, 21.425], [3.907, 9.898, 15.056], [9.176, 8.989, 14.235], [2.661, 5.842, 15.296], [9.058, 7.383, 12.625], [3.637, 1.373, 13.148], [4.651, 1.374, 15.132], [8.585, 2.461, 15.79], [1.171, 5.256, 14.052], [8.791, 0.454, 14.67], [0.0, 8.557, 11.43], [4.13, 2.417, 19.199], [5.899, 2.744, 14.692], [2.879, 5.948, 17.337], [8.885, 1.066, 11.175], [3.892, 7.696, 14.142], [0.2, 6.931, 14.449], [1.879, 0.524, 14.105], [6.731, 4.267, 17.593], [6.952, 7.735, 17.726], [1.474, 4.256, 17.472], [5.495, 4.867, 12.257], [-0.016, 0.987, 13.864], [2.71, 2.502, 17.636]]}, "notes_on_the_results": {"known_limit": "Where our DFT code holds a lanthanide's 4f shell in the core, it uses pslibrary's PAW files with an added f projector. That projector was set by agreement with VASP, so a repeat in VASP isn't wholly independent. "}, "run_times": ["melt and quench of 2 cells with the learned potential PET-MAD, 64 runs (167 atoms): 2,138 to 7,939 s each on 4 vCPUs (AMD EPYC, Intel Xeon).", "r²SCAN relaxation in our DFT code, 128 runs (167 atoms): 136 to 1,283 s each on 16 vCPUs (AMD EPYC, Intel Xeon).", "HSE06 single point in our DFT code, 4 runs (167 atoms): 531 to 1,352 s each on 16 vCPUs (AMD EPYC, Intel Xeon)."]}